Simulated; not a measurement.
{"series": "ZrO2 with 4 X on cation sites, in a cell of 32 formula units, with the dopants filling adjacent cation planes in turn, normal to the polar phase's a axis, stress-free", "what_changes": "the element X", "about": "These values are gathered from the members' own records, and the series may have further members that aren't given here. A pair of members is compared in the methods that have both. The methods disagree on it if two put it in opposite orders, each by more than any stated margin, and it's otherwise too close to tell if one is within that margin. Signs are counted likewise. A percentage is null where the mean size is within the margin. Agreement between methods doesn't show that they're right.", "quantities": [{"quantity": "the monoclinic (P2₁/c) phase's energy over the polar phase's, in meV per formula unit", "methods_and_checks": ["DFT, from structures that the learned potential PET-MAD proposed. Each semilocal functional has its own relaxations, and any other method is a single point on those of r²SCAN+rVV10. The nearest checks against measurements follow, for r²SCAN+rVV10. The tetragonal phase's energy over the monoclinic's at 0 K, against the heats of that change in hot HfO2 and ZrO2: 28% too high on 2 values (mark 30%); the change is 98% off. This missed our marks. Whether the dopants with which one lab found a high remanent polarisation (Y, La, Sr, Ba, Nd, Sm and Er) favour polar over monoclinic HfO2, at 6.25%, more than those with a low one (Al, Ga, In, Mg, Co and Ni): 42 of 42 pairs go the right way. This met our marks. The order within either group wasn't tested. Which way HfO2's phases move with more Y, Sr, Ba, Mg or Ce, against experiment: 5 of 6 go the right way. This met our marks. The wrong one is Mg's."], "members": [{"member": "Si", "r²SCAN+rVV10": -15.2, "r²SCAN": -33.3, "PBEsol": -24.6, "LDA": -7.8, "HSE06": -45.3}, {"member": "Ge", "r²SCAN+rVV10": -16.8, "r²SCAN": -30.4, "PBEsol": -33.9, "LDA": -22.1, "HSE06": -42.6}, {"member": "Ce", "r²SCAN+rVV10": -16.3, "r²SCAN": -32.0, "PBEsol": -35.1, "LDA": -21.3, "HSE06": -44.1}], "agreement": {"margin": 2.0, "all methods": {"on_each_member's_sign": {"agree": 3, "disagree": 0}, "on_each_pair's_order": {"agree": 0, "disagree": 1, "too_close_to_tell": 2}}, "r²SCAN against r²SCAN+rVV10": {"on_each_member's_sign": {"agree": 3, "disagree": 0}, "on_each_pair's_order": {"agree": 0, "disagree": 0, "too_close_to_tell": 3}, "mean_difference": -15.8, "mean_absolute_difference_as_percent_of_the_mean_size": 98.1, "mean_absolute_difference_in_changes_between_members_as_percent_of_their_mean_size": null}, "PBEsol against r²SCAN+rVV10": {"on_each_member's_sign": {"agree": 3, "disagree": 0}, "on_each_pair's_order": {"agree": 0, "disagree": 0, "too_close_to_tell": 3}, "mean_difference": -15.1, "mean_absolute_difference_as_percent_of_the_mean_size": 93.8, "mean_absolute_difference_in_changes_between_members_as_percent_of_their_mean_size": null}, "LDA against r²SCAN+rVV10": {"on_each_member's_sign": {"agree": 3, "disagree": 0}, "on_each_pair's_order": {"agree": 0, "disagree": 0, "too_close_to_tell": 3}, "mean_difference": -0.967, "mean_absolute_difference_as_percent_of_the_mean_size": 36.6, "mean_absolute_difference_in_changes_between_members_as_percent_of_their_mean_size": null}, "HSE06 against r²SCAN+rVV10": {"on_each_member's_sign": {"agree": 3, "disagree": 0}, "on_each_pair's_order": {"agree": 0, "disagree": 0, "too_close_to_tell": 3}, "mean_difference": -27.9, "mean_absolute_difference_as_percent_of_the_mean_size": 173.3, "mean_absolute_difference_in_changes_between_members_as_percent_of_their_mean_size": null}}}, {"quantity": "the tetragonal (P4₂/nmc) phase's energy over the polar phase's, in meV per formula unit", "methods_and_checks": ["DFT, from structures that the learned potential PET-MAD proposed. Each semilocal functional has its own relaxations, and any other method is a single point on those of r²SCAN+rVV10. The nearest checks against measurements follow, for r²SCAN+rVV10. The tetragonal phase's energy over the monoclinic's at 0 K, against the heats of that change in hot HfO2 and ZrO2: 28% too high on 2 values (mark 30%); the change is 98% off. This missed our marks. Whether the dopants with which one lab found a high remanent polarisation (Y, La, Sr, Ba, Nd, Sm and Er) favour polar over monoclinic HfO2, at 6.25%, more than those with a low one (Al, Ga, In, Mg, Co and Ni): 42 of 42 pairs go the right way. This met our marks. The order within either group wasn't tested. Which way HfO2's phases move with more Y, Sr, Ba, Mg or Ce, against experiment: 5 of 6 go the right way. This met our marks. The wrong one is Mg's."], "members": [{"member": "Si", "note": "Its own record lists a doubt. The cell that is listed as tetragonal is so only on average. It has distorted with the cell's own period, and only 50% of the Hf and Zr that could have eight bonds keep them. An undistorted tetragonal phase would lie higher.", "r²SCAN+rVV10": -56.5, "r²SCAN": -61.3, "PBEsol": -39.3, "LDA": -41.4, "HSE06": -58.3}, {"member": "Ge", "r²SCAN+rVV10": 9.0, "r²SCAN": 11.1, "PBEsol": 8.5, "LDA": -1.5, "HSE06": 11.4}, {"member": "Ce", "r²SCAN+rVV10": 9.6, "r²SCAN": 15.1, "PBEsol": 5.9, "LDA": -14.3, "HSE06": 15.5}], "agreement": {"margin": 2.0, "all methods": {"on_each_member's_sign": {"agree": 1, "disagree": 1, "too_close_to_tell": 1}, "on_each_pair's_order": {"agree": 2, "disagree": 1}}, "r²SCAN against r²SCAN+rVV10": {"on_each_member's_sign": {"agree": 3, "disagree": 0}, "on_each_pair's_order": {"agree": 2, "disagree": 0, "too_close_to_tell": 1}, "mean_difference": 0.933, "mean_absolute_difference_as_percent_of_the_mean_size": 16.5, "mean_absolute_difference_in_changes_between_members_as_percent_of_their_mean_size": 15.6}, "PBEsol against r²SCAN+rVV10": {"on_each_member's_sign": {"agree": 3, "disagree": 0}, "on_each_pair's_order": {"agree": 2, "disagree": 0, "too_close_to_tell": 1}, "mean_difference": 4.33, "mean_absolute_difference_as_percent_of_the_mean_size": 28.5, "mean_absolute_difference_in_changes_between_members_as_percent_of_their_mean_size": 31.6}, "LDA against r²SCAN+rVV10": {"on_each_member's_sign": {"agree": 1, "disagree": 1, "too_close_to_tell": 1}, "on_each_pair's_order": {"agree": 2, "disagree": 0, "too_close_to_tell": 1}, "mean_difference": -6.43, "mean_absolute_difference_as_percent_of_the_mean_size": 65.9, "mean_absolute_difference_in_changes_between_members_as_percent_of_their_mean_size": 59.0}, "HSE06 against r²SCAN+rVV10": {"on_each_member's_sign": {"agree": 3, "disagree": 0}, "on_each_pair's_order": {"agree": 2, "disagree": 0, "too_close_to_tell": 1}, "mean_difference": 2.17, "mean_absolute_difference_as_percent_of_the_mean_size": 13.4, "mean_absolute_difference_in_changes_between_members_as_percent_of_their_mean_size": 11.6}}}, {"quantity": "the polar phase's gap, in eV", "methods_and_checks": ["DFT, from structures that the learned potential PET-MAD proposed. Each semilocal functional has its own relaxations, and any other method is a single point on those of r²SCAN+rVV10. The gap counts a defect's level. The nearest checks against measurements follow. The HSE06 gap, against a film of Hf0.5Zr0.5O2: 6% too high on 1 value (mark 10%). This met our marks."], "members": [{"member": "Si", "r²SCAN+rVV10": 3.99, "r²SCAN": 3.98, "PBEsol": 3.49, "LDA": 3.51, "HSE06": 5.14}, {"member": "Ge", "r²SCAN+rVV10": 3.95, "r²SCAN": 3.95, "PBEsol": 3.31, "LDA": 3.36, "HSE06": 5.1}, {"member": "Ce", "r²SCAN+rVV10": 2.28, "r²SCAN": 2.24, "PBEsol": 2.0, "LDA": 2.07, "HSE06": 3.85}], "agreement": {"margin": 0.03, "all methods": {"on_each_member's_sign": {"agree": 3, "disagree": 0}, "on_each_pair's_order": {"agree": 2, "disagree": 0, "too_close_to_tell": 1}}, "r²SCAN against r²SCAN+rVV10": {"on_each_member's_sign": {"agree": 3, "disagree": 0}, "on_each_pair's_order": {"agree": 2, "disagree": 0, "too_close_to_tell": 1}, "mean_difference": -0.0167, "mean_absolute_difference_as_percent_of_the_mean_size": 0.5, "mean_absolute_difference_in_changes_between_members_as_percent_of_their_mean_size": 2.3}, "PBEsol against r²SCAN+rVV10": {"on_each_member's_sign": {"agree": 3, "disagree": 0}, "on_each_pair's_order": {"agree": 3, "disagree": 0}, "mean_difference": -0.473, "mean_absolute_difference_as_percent_of_the_mean_size": 13.9, "mean_absolute_difference_in_changes_between_members_as_percent_of_their_mean_size": 21.1}, "LDA against r²SCAN+rVV10": {"on_each_member's_sign": {"agree": 3, "disagree": 0}, "on_each_pair's_order": {"agree": 3, "disagree": 0}, "mean_difference": -0.427, "mean_absolute_difference_as_percent_of_the_mean_size": 12.5, "mean_absolute_difference_in_changes_between_members_as_percent_of_their_mean_size": 22.2}, "HSE06 against r²SCAN+rVV10": {"on_each_member's_sign": {"agree": 3, "disagree": 0}, "on_each_pair's_order": {"agree": 3, "disagree": 0}, "mean_difference": 1.29, "mean_absolute_difference_as_percent_of_the_mean_size": 37.9, "mean_absolute_difference_in_changes_between_members_as_percent_of_their_mean_size": 24.6}}}, {"quantity": "the barrier to uniform reversal by the tetragonal structure, in meV per formula unit", "methods_and_checks": ["DFT, from structures that the learned potential PET-MAD proposed. Each semilocal functional has its own relaxations, and any other method is a single point on those of r²SCAN+rVV10. A barrier is its top over the starting state, so it leaves out the larger climb from any lower structure on the way. Barriers have no measured values. The nearest checks against measurements follow, for r²SCAN+rVV10. The steepest slope of a uniform reversal's energy against its polarisation, on the route where it's least, against the coercive fields along c of (111) HfO2 films with Ce, Y or Zr: 7.7 times as large on 5 values (mark 50%). This missed our marks. Films switch by nuclei and moving walls."], "members": [{"member": "Si", "note": "No value, as the reversed state relaxed to a structure nearer to the tetragonal phase."}, {"member": "Ge", "r²SCAN+rVV10": 47.1, "r²SCAN": 46.3, "PBEsol": 40.9, "LDA": 34.2, "HSE06": 47.7}, {"member": "Ce", "r²SCAN+rVV10": 25.3, "r²SCAN": 24.9, "PBEsol": 22.3, "LDA": 17.8, "HSE06": 23.7}], "agreement": {"margin": 2.0, "all methods": {"on_each_member's_sign": {"agree": 2, "disagree": 0}, "on_each_pair's_order": {"agree": 1, "disagree": 0}}, "r²SCAN against r²SCAN+rVV10": {"on_each_member's_sign": {"agree": 2, "disagree": 0}, "on_each_pair's_order": {"agree": 1, "disagree": 0}, "mean_difference": -0.6, "mean_absolute_difference_as_percent_of_the_mean_size": 1.7, "mean_absolute_difference_in_changes_between_members_as_percent_of_their_mean_size": 1.8}, "PBEsol against r²SCAN+rVV10": {"on_each_member's_sign": {"agree": 2, "disagree": 0}, "on_each_pair's_order": {"agree": 1, "disagree": 0}, "mean_difference": -4.6, "mean_absolute_difference_as_percent_of_the_mean_size": 12.7, "mean_absolute_difference_in_changes_between_members_as_percent_of_their_mean_size": 14.7}, "LDA against r²SCAN+rVV10": {"on_each_member's_sign": {"agree": 2, "disagree": 0}, "on_each_pair's_order": {"agree": 1, "disagree": 0}, "mean_difference": -10.2, "mean_absolute_difference_as_percent_of_the_mean_size": 28.2, "mean_absolute_difference_in_changes_between_members_as_percent_of_their_mean_size": 24.8}, "HSE06 against r²SCAN+rVV10": {"on_each_member's_sign": {"agree": 2, "disagree": 0}, "on_each_pair's_order": {"agree": 1, "disagree": 0}, "mean_difference": -0.5, "mean_absolute_difference_as_percent_of_the_mean_size": 3.0, "mean_absolute_difference_in_changes_between_members_as_percent_of_their_mean_size": 10.1}}}, {"quantity": "the barrier to uniform reversal across the cation planes, in meV per formula unit", "methods_and_checks": ["DFT, from structures that the learned potential PET-MAD proposed. Each semilocal functional has its own relaxations, and any other method is a single point on those of r²SCAN+rVV10. A barrier is its top over the starting state, so it leaves out the larger climb from any lower structure on the way. Barriers have no measured values. The nearest checks against measurements follow, for r²SCAN+rVV10. The steepest slope of a uniform reversal's energy against its polarisation, on the route where it's least, against the coercive fields along c of (111) HfO2 films with Ce, Y or Zr: 7.7 times as large on 5 values (mark 50%). This missed our marks. Films switch by nuclei and moving walls."], "members": [{"member": "Si", "note": "No value, as the reversed state relaxed to a structure nearer to the tetragonal phase."}, {"member": "Ge", "r²SCAN+rVV10": 167.3, "r²SCAN": 185.1, "PBEsol": 161.6, "LDA": 154.2, "HSE06": 209.0}, {"member": "Ce", "r²SCAN+rVV10": 124.2, "r²SCAN": 136.6, "PBEsol": 130.8, "LDA": 128.5, "HSE06": 156.9}], "agreement": {"margin": 2.0, "all methods": {"on_each_member's_sign": {"agree": 2, "disagree": 0}, "on_each_pair's_order": {"agree": 1, "disagree": 0}}, "r²SCAN against r²SCAN+rVV10": {"on_each_member's_sign": {"agree": 2, "disagree": 0}, "on_each_pair's_order": {"agree": 1, "disagree": 0}, "mean_difference": 15.1, "mean_absolute_difference_as_percent_of_the_mean_size": 10.4, "mean_absolute_difference_in_changes_between_members_as_percent_of_their_mean_size": 12.5}, "PBEsol against r²SCAN+rVV10": {"on_each_member's_sign": {"agree": 2, "disagree": 0}, "on_each_pair's_order": {"agree": 1, "disagree": 0}, "mean_difference": 0.45, "mean_absolute_difference_as_percent_of_the_mean_size": 4.2, "mean_absolute_difference_in_changes_between_members_as_percent_of_their_mean_size": 28.5}, "LDA against r²SCAN+rVV10": {"on_each_member's_sign": {"agree": 2, "disagree": 0}, "on_each_pair's_order": {"agree": 1, "disagree": 0}, "mean_difference": -4.4, "mean_absolute_difference_as_percent_of_the_mean_size": 6.0, "mean_absolute_difference_in_changes_between_members_as_percent_of_their_mean_size": 40.4}, "HSE06 against r²SCAN+rVV10": {"on_each_member's_sign": {"agree": 2, "disagree": 0}, "on_each_pair's_order": {"agree": 1, "disagree": 0}, "mean_difference": 37.2, "mean_absolute_difference_as_percent_of_the_mean_size": 25.5, "mean_absolute_difference_in_changes_between_members_as_percent_of_their_mean_size": 20.9}}}, {"quantity": "the barrier on the lowest free path found, in meV per formula unit", "methods_and_checks": ["DFT, from structures that the learned potential PET-MAD proposed. Each semilocal functional has its own relaxations, and any other method is a single point on those of r²SCAN+rVV10. A barrier is its top over the starting state, so it leaves out the larger climb from any lower structure on the way. On a free path the rows of atoms needn't reverse in step, so its barrier depends on the cell's size. The main method is r²SCAN+rVV10. The other methods have only the saddle that is highest in the main one. Barriers have no measured values. The nearest checks against measurements follow, for r²SCAN+rVV10. The steepest slope of a uniform reversal's energy against its polarisation, on the route where it's least, against the coercive fields along c of (111) HfO2 films with Ce, Y or Zr: 7.7 times as large on 5 values (mark 50%). This missed our marks. Films switch by nuclei and moving walls."], "members": [{"member": "Si", "note": "No value, for a reason that its own record gives."}, {"member": "Ge", "r²SCAN+rVV10": 14.6, "r²SCAN": 15.6, "PBEsol": 13.7, "LDA": 10.6, "HSE06": 16.6}, {"member": "Ce", "r²SCAN+rVV10": 22.3, "r²SCAN": 22.9, "PBEsol": 19.1, "LDA": 12.5, "HSE06": 22.2}], "agreement": {"margin": 2.0, "all methods": {"on_each_member's_sign": {"agree": 2, "disagree": 0}, "on_each_pair's_order": {"agree": 0, "disagree": 0, "too_close_to_tell": 1}}, "r²SCAN against r²SCAN+rVV10": {"on_each_member's_sign": {"agree": 2, "disagree": 0}, "on_each_pair's_order": {"agree": 1, "disagree": 0}, "mean_difference": 0.8, "mean_absolute_difference_as_percent_of_the_mean_size": 4.3, "mean_absolute_difference_in_changes_between_members_as_percent_of_their_mean_size": 5.2}, "PBEsol against r²SCAN+rVV10": {"on_each_member's_sign": {"agree": 2, "disagree": 0}, "on_each_pair's_order": {"agree": 1, "disagree": 0}, "mean_difference": -2.05, "mean_absolute_difference_as_percent_of_the_mean_size": 11.1, "mean_absolute_difference_in_changes_between_members_as_percent_of_their_mean_size": 29.9}, "LDA against r²SCAN+rVV10": {"on_each_member's_sign": {"agree": 2, "disagree": 0}, "on_each_pair's_order": {"agree": 0, "disagree": 0, "too_close_to_tell": 1}, "mean_difference": -6.9, "mean_absolute_difference_as_percent_of_the_mean_size": 37.4, "mean_absolute_difference_in_changes_between_members_as_percent_of_their_mean_size": 75.3}, "HSE06 against r²SCAN+rVV10": {"on_each_member's_sign": {"agree": 2, "disagree": 0}, "on_each_pair's_order": {"agree": 1, "disagree": 0}, "mean_difference": 0.95, "mean_absolute_difference_as_percent_of_the_mean_size": 5.7, "mean_absolute_difference_in_changes_between_members_as_percent_of_their_mean_size": 27.3}}}, {"quantity": "the polarisation that reverses by the tetragonal structure, in μC/cm²", "methods_and_checks": ["DFT, from structures that the learned potential PET-MAD proposed. Each semilocal functional has its own relaxations, and any other method is a single point on those of r²SCAN+rVV10. The nearest checks against measurements follow, for r²SCAN+rVV10. The polarisation by the tetragonal route, against spontaneous ones inferred from Y-doped HfO2 films: 12% off on 3 values (mark 20%). This met our marks. That polarisation, against √3 times the remanent one of (111) HfO2 films with Ce, Y or Zr: 2.1 times as large on 5 values (mark 20%); the changes are 46% off; 2 of 2 go the right way. This missed our marks. A remanent value counts only the part of a film that is polar and switches."], "members": [{"member": "Si", "note": "No value, as the reversed state relaxed to a structure nearer to the tetragonal phase."}, {"member": "Ge", "r²SCAN+rVV10": 37.3, "r²SCAN": 35.0, "PBEsol": 38.4, "LDA": 40.5}, {"member": "Ce", "r²SCAN+rVV10": 50.1, "r²SCAN": 47.6, "PBEsol": 50.0, "LDA": 51.7}], "agreement": {"margin": 0.3, "all methods": {"on_each_member's_sign": {"agree": 2, "disagree": 0}, "on_each_pair's_order": {"agree": 1, "disagree": 0}}, "r²SCAN against r²SCAN+rVV10": {"on_each_member's_sign": {"agree": 2, "disagree": 0}, "on_each_pair's_order": {"agree": 1, "disagree": 0}, "mean_difference": -2.4, "mean_absolute_difference_as_percent_of_the_mean_size": 5.5, "mean_absolute_difference_in_changes_between_members_as_percent_of_their_mean_size": 1.6}, "PBEsol against r²SCAN+rVV10": {"on_each_member's_sign": {"agree": 2, "disagree": 0}, "on_each_pair's_order": {"agree": 1, "disagree": 0}, "mean_difference": 0.5, "mean_absolute_difference_as_percent_of_the_mean_size": 1.4, "mean_absolute_difference_in_changes_between_members_as_percent_of_their_mean_size": 9.4}, "LDA against r²SCAN+rVV10": {"on_each_member's_sign": {"agree": 2, "disagree": 0}, "on_each_pair's_order": {"agree": 1, "disagree": 0}, "mean_difference": 2.4, "mean_absolute_difference_as_percent_of_the_mean_size": 5.5, "mean_absolute_difference_in_changes_between_members_as_percent_of_their_mean_size": 12.5}}}, {"quantity": "the polarisation that reverses across the cation planes, in μC/cm²", "methods_and_checks": ["DFT, from structures that the learned potential PET-MAD proposed. Each semilocal functional has its own relaxations, and any other method is a single point on those of r²SCAN+rVV10. The nearest checks against measurements follow, for r²SCAN+rVV10. The polarisation by the tetragonal route, against spontaneous ones inferred from Y-doped HfO2 films: 12% off on 3 values (mark 20%). This met our marks. That polarisation, against √3 times the remanent one of (111) HfO2 films with Ce, Y or Zr: 2.1 times as large on 5 values (mark 20%); the changes are 46% off; 2 of 2 go the right way. This missed our marks. A remanent value counts only the part of a film that is polar and switches."], "members": [{"member": "Si", "note": "No value, as the reversed state relaxed to a structure nearer to the tetragonal phase."}, {"member": "Ge", "r²SCAN+rVV10": 84.2, "r²SCAN": 85.8, "PBEsol": 83.5, "LDA": 83.4}, {"member": "Ce", "r²SCAN+rVV10": 67.9, "r²SCAN": 69.8, "PBEsol": 68.7, "LDA": 68.7}], "agreement": {"margin": 0.3, "all methods": {"on_each_member's_sign": {"agree": 2, "disagree": 0}, "on_each_pair's_order": {"agree": 1, "disagree": 0}}, "r²SCAN against r²SCAN+rVV10": {"on_each_member's_sign": {"agree": 2, "disagree": 0}, "on_each_pair's_order": {"agree": 1, "disagree": 0}, "mean_difference": 1.75, "mean_absolute_difference_as_percent_of_the_mean_size": 2.3, "mean_absolute_difference_in_changes_between_members_as_percent_of_their_mean_size": 1.8}, "PBEsol against r²SCAN+rVV10": {"on_each_member's_sign": {"agree": 2, "disagree": 0}, "on_each_pair's_order": {"agree": 1, "disagree": 0}, "mean_difference": 0.05, "mean_absolute_difference_as_percent_of_the_mean_size": 1.0, "mean_absolute_difference_in_changes_between_members_as_percent_of_their_mean_size": 9.2}, "LDA against r²SCAN+rVV10": {"on_each_member's_sign": {"agree": 2, "disagree": 0}, "on_each_pair's_order": {"agree": 1, "disagree": 0}, "mean_difference": 0.0, "mean_absolute_difference_as_percent_of_the_mean_size": 1.1, "mean_absolute_difference_in_changes_between_members_as_percent_of_their_mean_size": 9.8}}}]}